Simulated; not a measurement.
{"formula": "Sr3Ag2Sn", "space_group": "Cmmm", "property": "optical response and colour of a metal", "method": {"name": "r²SCAN", "program": "dft", "known_error": "In our tests on 21 metals, its reflectance near 633 nm missed the measured one by 4 percentage points in the median, but by 19 to 28 in copper, TiN and AuAl₂, and in an earlier test by 38 in VN."}, "notes": ["The spectrum is that of independent particles, without local fields or spin–orbit coupling. The free electrons' damping isn't calculated, but taken as 0.1 eV. The transitions between bands are smeared by 0.1 eV, and their lifetimes, which would smooth peaks and dips, are left out.", "A reflectance is a flat surface's at normal incidence, and the colour is that of its mirror reflection in daylight. They and ε are means over polarisations. The film is free-standing and has that mean ε, and the sunlight is AM1.5G. The sphere is far smaller than the wavelength, and a value for a range is a mean over photon energy. The dip is the lowest clear local minimum from 390 to 750 nm, and its place is only rough.", "r²SCAN puts the filled d bands of Ag too high, so any transitions from them begin too low, in a true metal by some tenths of an eV.", "The lowest plasmon is taken as the first energy at which ε₁ rises through zero with an ε₂ under 2, or under 5 if that zero is sharp. The strongest peak of energy loss can lie far higher."], "structure": {"cell": {"a": 5.608, "b": 16.81, "c": 3.927}, "sites": [["Sr", "2a", 0, 0, 0], ["Sr", "4i", 0, 0.3317, 0], ["Ag", "4j", 0, 0.167, 0.5], ["Sn", "2c", 0.5, 0, 0.5]], "relaxed_in": "r²SCAN", "starting_structure": "a calculated one from the Alexandria database"}, "values": {"unscreened_plasma_energy_of_free_electrons_eV": 3.75, "least_unscreened_plasma_energy_over_polarisations_eV": 2.79, "polarisation_of_plasmon_and_onset": "along c", "lowest_plasmon_eV": 7.01, "interband_onset_eV": null, "reflectance_percent": {"450 nm": 43, "550 nm": 50, "633 nm": 53, "650 nm": 55}, "permittivity_at_633_nm": {"ε1": -4.8, "ε2": 9.3}, "dip_in_reflectance": {"wavelength_nm": 460, "reflectance_percent": 43}, "interband_ε2": {"0.5 eV": 31, "0.75 eV": 28, "1 eV": 28, "1.25 eV": 27, "1.5 eV": 16, "2 eV": 9.2, "3 eV": 7.2, "5 eV": 4.0}, "plasmonic_quality_−ε1/ε2_at_633_nm": 0.51, "colour_CIELAB": {"L*": 76, "a*": 1, "b*": 7, "C*": 7}, "sunlight_absorbed_by_an_opaque_piece_percent": 41, "daylight_through_a_10_nm_film_percent": 44, "width_of_hyperbolic_range_eV": 0.0, "absorption_of_a_small_sphere_in_water_um2_per_um3": {"400 to 700 nm": 31, "700 to 1350 nm": 7.6}, "mean_interband_ε2_from_800_to_2500_nm": 26}, "ground_state": {"method": "r²SCAN", "program": "dft", "energy_above_hull_meV_per_atom": 98, "magnetic_order": "none"}, "notes_on_the_results": {"notes": ["The free electrons' plasma energy is 3.75 eV (2.8 along a, 2.9 along b and 5.1 along c). The plasmon is given for light polarised along c, where the crystal conducts best. That polarisation's ε₁ first rises through zero at 2.23 eV, but with an ε₂ of 9.1 that is too damped to count as a plasmon. The lowest zero that is sharp, or has little loss, is the plasmon at 7.01 eV. By axis, the lowest plasmons are: 7.18 eV (a zero at 0.52 eV is too damped) along a, 7.48 eV (a zero at 0.50 eV is too damped) along b and 7.01 eV (a zero at 2.23 eV is too damped) along c.", "For light polarised along c, the ε₂ of the transitions between bands is already over 1 at 0.3 eV, the lowest energy that is looked at, so no onset is given. A clear window, in which it stays under 1 just above the plasmon, is looked for only where the plasmon lies under 5 eV.", "At 633 nm, by axis, ε is −8.2 + 12i along a, −5.9 + 8.8i along b and −0.26 + 7.6i along c. Depending on the polarisation, it reflects 63% along a, 58% along b and 38% along c, a contrast of 24 points by the unrounded values.", "Between 0.5 and 5 eV, a small sphere of it in water absorbs with its most prominent peak at 3.72 eV, where its cross-section for each volume is 88 μm² per μm³ and ε is −2.6 + 3.2i for the polarisation that absorbs most. The sphere's plasmon needs ε₁ near −3.5 and a small ε₂.", "From 4.31 eV to 5.19 eV, ε₁ is negative for one polarisation and positive for another, and that is the widest of several such stretches. But to count as hyperbolic it has to be larger in size than ε₂ in both, and no such range is 0.05 eV wide. Within that stretch it comes nearest at 4.64 eV, where ε is −0.28 + 4.8i along a, −1.7 + 3.3i along b and 1.1 + 3.1i along c."]}, "run_times": {"this_property": ["r²SCAN single point with independent-particle optics (6 atoms, 320 k-points, 160-point k-mesh for the optics, 109 bands, k·p interpolation between the k-points): 67 s on 4 vCPUs (AMD EPYC)."]}}